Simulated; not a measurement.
{"formula": "La2Pd3GaSi4", "space_group": "P-4m2", "property": "optical response and colour of a metal", "method": {"name": "r²SCAN", "program": "dft", "known_error": "In our tests on 21 metals, its reflectance near 633 nm missed the measured one by 4 percentage points in the median, but by 19 to 28 in copper, TiN and AuAl₂, and in an earlier test by 38 in VN."}, "notes": ["The spectrum is that of independent particles, without local fields or spin–orbit coupling. The free electrons' damping isn't calculated, but taken as 0.1 eV. The transitions between bands are smeared by 0.1 eV, and their lifetimes, which would smooth peaks and dips, are left out.", "A reflectance is a flat surface's at normal incidence, and the colour is that of its mirror reflection in daylight. They and ε are means over polarisations. The film is free-standing and has that mean ε, and the sunlight is AM1.5G. The sphere is far smaller than the wavelength, and a value for a range is a mean over photon energy.", "r²SCAN misplaces the f levels of La, so the transitions from or to them are unreliable.", "The lowest plasmon is taken as the first energy at which ε₁ rises through zero with an ε₂ under 2, or under 5 if that zero is sharp. The strongest peak of energy loss can lie far higher. Over 8 eV ε₁ often grazes zero, so the plasmon can be many eV wide, and another zero could have counted. Its energy hasn't been tested against measurement."], "structure": {"cell": {"a": 4.262, "c": 10.162}, "sites": [["La", "2g", 0, 0.5, 0.2546], ["Pd", "1a", 0, 0, 0], ["Pd", "2g", 0, 0.5, 0.6185], ["Ga", "1b", 0.5, 0.5, 0], ["Si", "1c", 0.5, 0.5, 0.5], ["Si", "1d", 0, 0, 0.5], ["Si", "2g", 0, 0.5, 0.8613]], "relaxed_in": "r²SCAN", "starting_structure": "a calculated one from the Alexandria database"}, "values": {"unscreened_plasma_energy_of_free_electrons_eV": 4.61, "least_unscreened_plasma_energy_over_polarisations_eV": 2.52, "polarisation_of_plasmon_and_onset": "across c", "lowest_plasmon_eV": 15.14, "interband_onset_eV": null, "reflectance_percent": {"450 nm": 48, "550 nm": 51, "633 nm": 47, "650 nm": 48}, "permittivity_at_633_nm": {"ε1": 2.7, "ε2": 16}, "interband_ε2": {"0.5 eV": 49, "0.75 eV": 27, "1 eV": 19, "1.25 eV": 19, "1.5 eV": 20, "2 eV": 16, "3 eV": 13, "5 eV": 8.2}, "colour_CIELAB": {"L*": 76, "a*": -3, "b*": 2, "C*": 3}, "sunlight_absorbed_by_an_opaque_piece_percent": 44, "daylight_through_a_10_nm_film_percent": 26, "width_of_hyperbolic_range_eV": 0.0, "absorption_of_a_small_sphere_in_water_um2_per_um3": {"400 to 700 nm": 16, "700 to 1350 nm": 6.9}, "mean_interband_ε2_from_800_to_2500_nm": 25}, "ground_state": {"method": "r²SCAN", "program": "dft", "energy_above_hull_meV_per_atom": 15, "magnetic_order": "none"}, "notes_on_the_results": {"notes": ["The free electrons' plasma energy is 4.61 eV (5.4 across c and 2.5 along c). The plasmon is given for light polarised across c, where the crystal conducts best. That polarisation's ε₁ first rises through zero at 1.83 eV, but with an ε₂ of 15 that is too damped to count as a plasmon. The lowest zero that is sharp, or has little loss, is the plasmon at 15.14 eV.", "For light polarised across c, the ε₂ of the transitions between bands is already over 1 at 0.3 eV, the lowest energy that is looked at, so no onset is given. A clear window, in which it stays under 1 just above the plasmon, is looked for only where the plasmon lies under 5 eV.", "The absorption of a small sphere of it in water has no strong, clear peak between 0.5 and 5 eV, but rises to 57 μm² per μm³ by 5 eV. The sphere's plasmon needs ε₁ near −3.5 and a small ε₂.", "From 2.27 eV to 4.17 eV, ε₁ is negative for one polarisation and positive for another, and that is the widest of several such stretches. But to count as hyperbolic it has to be larger in size than ε₂ in both, and no such range is 0.05 eV wide. Within that stretch it comes nearest at 3.08 eV, where ε is −1.6 + 12i across c and 3.2 + 13i along c."]}, "run_times": {"this_property": ["r²SCAN single point with independent-particle optics (10 atoms, 294 k-points, 147-point k-mesh for the optics, 148 bands, k·p interpolation between the k-points): 74 s on 4 vCPUs (AMD EPYC)."]}}